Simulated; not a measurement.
{"formula": "Rb2Er2ZrS6", "space_group": "C2/m", "property": "refractive index and optical absorption", "method": {"name": "r²SCAN+rVV10 by independent particles, moved to HSE06's gap, without excitons, local fields, phonons or spin–orbit coupling", "program": "our DFT code", "known_error": "We have no test with 4f electrons held in the core, and in our tests on 54 other crystals with direct gaps over 1.2 eV, it missed the refractive index measured below the gap by 3% on average."}, "notes": ["The 4f electrons of Er are held in the core, so every transition from or to them is missing, and the real crystal can absorb light below these onsets.", "The onsets share the error of HSE06's gap. In our tests on six semiconductors with 4f electrons in the core, HSE06's gap was narrower than the measured one, mostly an edge of absorption, by 0.35 eV on average and by up to 0.6.", "Coordinates of k are in the reciprocal axes of the conventional cell.", "The remaining notes are on the crystal's structure and ground state.", "Er is calculated as trivalent, with its 4f electrons held in the core, so their moment and levels are left out. Its PAW file is pslibrary's, regenerated with an added f projector that was set by agreement with VASP.", "The gap in r²SCAN+rVV10 is usually too narrow, but the 4f levels that are left out, above all Pr's and Tb's, can really lie inside a wide gap, and make the real one narrower still."], "values": {"refractive_index_at_long_wavelengths": 2.23, "electronic_permittivity": 4.98, "refractive_index_at_589_nm": 2.37, "refractive_index_at_589_nm_by_polarisation": {"perpendicular to the ab plane": 2.22, "along a": 2.44, "along b": 2.45}, "birefringence_at_long_wavelengths": 0.162, "birefringence_at_589_nm": 0.222, "abbe_number": 11, "onset_of_direct_absorption_at_1_per_μm_eV": 3.42, "onset_above_band_gap_eV": 0.65, "onset_of_direct_absorption_at_10_per_μm_eV": 3.57, "direct_absorption_at_589_nm_per_μm": 0, "efficiency_of_an_ideal_solar_cell_0.5_μm_thick_by_direct_absorption_percent": 1.4}, "structure": {"cell": {"a": 6.727, "b": 11.595, "c": 8.085, "beta": 106.48}, "sites": [["Rb", "4g", 0, 0.1697, 0], ["Er", "4h", 0, 0.3335, 0.5], ["Zr", "2c", 0, 0, 0.5], ["S", "4i", 0.2558, 0, 0.3135], ["S", "8j", 0.2244, 0.1599, 0.6873]], "relaxed_in": "r²SCAN+rVV10", "starting_structure": "a calculated one from the Alexandria database"}, "ground_state": {"method": "r²SCAN+rVV10", "program": "our DFT code", "energy_above_hull_meV_per_atom": 0, "magnetic_order_without_4f_moments": "none"}, "notes_on_the_results": {"notes": ["Every transition is moved up by 0.62 eV, which makes the least direct gap 3.16 eV, as in HSE06. The band gap in HSE06 is 2.77 eV, and without phonons nothing is absorbed between the two.", "The transition across r²SCAN+rVV10's least direct gap, at the zone-boundary point k = (0, 1, 0), is forbidden or nearly so: its Kane energy 2|p|²/m is under 0.01 eV. The first transition at that point whose mean Kane energy is 1 eV or more lies 0.45 eV higher.", "Some polarisation reaches 1 per μm at 3.40 eV, and at 3.51 eV all of them do, a spread of 0.11 eV. The first polarisation lies along a and the last nearly perpendicular to the ab plane, 89° apart.", "Up to 10 eV, the mean ε₂, smoothed by 0.1 eV, has peaks of 9.3 at 3.8 eV, 4.4 at 5.2 eV and 6.6 at 7.2 eV.", "Sunlight (AM1.5G) offers 3.3 mA/cm² above the band gap of 2.77 eV, of which a film 500 nm thick on a mirror, with no reflection at its front, absorbs 0.6 by direct transitions. With only the radiative loss of a perfect absorber with that gap, a film's efficiency would be 1.4%. With so indirect a gap a real film also absorbs with a phonon's help, as silicon does, and could be far more efficient."]}, "run_times": {"this_property": ["Our DFT code, HSE06 single point with band energies (11 atoms, 36 k-points, bands at 3 k-points): 2.5 min on 16 vCPUs (Intel Xeon).", "Our DFT code, r²SCAN+rVV10 single point with independent-particle optics (11 atoms, 63 k-points, 114 bands, k·p interpolation between the k-points): 1.8 min on 4 vCPUs (Intel Xeon).", "Our DFT code, r²SCAN+rVV10 single point with independent-particle optics (11 atoms, 63 k-points, 1 k-point for the optics, 39 empty bands): 50 s on 4 vCPUs (Intel Xeon).", "Together these used 50 vCPU-minutes."]}}